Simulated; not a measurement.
{"formula": "LaY5P6", "space_group": "C2/m", "property": "orbital make-up of the electronic states", "method": {"name": "r²SCAN, with Löwdin's projections of the states", "program": "our DFT code", "known_error": "In our tests on 61 crystals, our DFT code and VASP agreed within 0.05 eV on a centre and 1 point on a share nine times in ten, but another choice of orbitals often changes a share by 10 to 60% of itself, and typically moves a centre by 0.1 eV, or by 0.3 for an early metal's d and 0.7 for a metal's p."}, "notes": ["Our DFT code projects the states on free atoms' orbitals, made orthogonal by Löwdin's method, and our own script averages over energy, so counts and shares are approximate.", "A shell's centre is the mean energy of the middle 80% of its filled states, over all its element's atoms, and its marks are the means around their 10% and 90% points. Its count includes its share of the bonds, so a formally empty shell has one too.", "Energies are from the Fermi level, and states are counted down to −12 eV, or −17 for La 5d, Y 4d and P 3p. A shell may have gaps between its marks, so its centre is a mean and needn't be a level. Weight in a distant band can pull a mark far out, and the centre too.", "Densities of states are of both spins, and are converged to about 5%, except beside narrow peaks and in dips. Those at the Fermi level are averaged over about 0.1 eV, so beside a steep edge they take in its tail.", "The rest of the states lies in shells that aren't named, such as most elements' outer s, or in no orbital, as between the atoms. Most metals' empty p shells aren't projected on, so their neighbours' counts and shares take in part of that weight.", "The d shells of La and Y are wide enough to take in part of the neighbours' states, so their weight in the filled states and at the Fermi level can be too high.", "The f shell of La is empty in the free atom, so its count is mixed in from other states, and its weight in the filled states and at the Fermi level depends much on the projection."], "values": {"filled_shells": {"La 5d": {"electrons_per_atom": 2.0, "centre_eV": null, "lower_mark_eV": null, "upper_mark_eV": -1.2}, "La 4f": {"electrons_per_atom": 0.2, "centre_eV": -1.53, "lower_mark_eV": -4.8, "upper_mark_eV": -0.6}, "Y 4d": {"electrons_per_atom": 1.9, "centre_eV": null, "lower_mark_eV": null, "upper_mark_eV": -1.2}, "P 3p": {"electrons_per_atom": 4.0, "centre_eV": -2.05, "lower_mark_eV": -3.3, "upper_mark_eV": -1.0}}, "states_at_the_fermi_level_per_eV_per_atom": 0.067, "mean_states_per_eV_per_atom_in_ranges_from_the_fermi_level": {"−1.5 to 0 eV": 0.47, "−0.3 to 0 eV": 0.064, "0 to 0.3 eV": 0.06, "0 to 1.5 eV": 0.16}, "shares_at_the_fermi_level_percent": {"P 3p": 49, "Y 4d": 37, "La 5d": 9, "La 4f": 2, "the rest": 3}, "states_at_the_fermi_level_per_eV_per_atom_of_its_element": {"La 5d": 0.073, "La 4f": 0.019, "Y 4d": 0.06, "P 3p": 0.065}}, "structure": {"cell": {"a": 7.046, "b": 12.203, "c": 7.042, "beta": 109.5}, "sites": [["La", "2a", 0, 0, 0], ["Y", "2d", 0, 0.5, 0.5], ["Y", "4g", 0, 0.333, 0], ["Y", "4h", 0, 0.1656, 0.5], ["P", "4i", 0.2562, 0, 0.7457], ["P", "8j", 0.2446, 0.3295, 0.7453]], "relaxed_in": "r²SCAN", "starting_structure": "a calculated one from the Alexandria database"}, "ground_state": {"method": "r²SCAN", "program": "our DFT code", "energy_above_hull_meV_per_atom": 16, "magnetic_order": "none"}, "notes_on_the_results": {"notes": ["Part of La 5d lies far down, among the s bands, which pull its lower mark down to −9.2 eV, and can pull its centre too, which comes out at −2.89 eV, so neither is given as a value.", "Part of Y 4d lies far down, among the s bands, which pull its lower mark down to −8.9 eV, and can pull its centre too, which comes out at −2.73 eV, so neither is given as a value.", "Within 1.5 eV of the Fermi level the density of states, per eV and atom and averaged over about 0.1 eV, is highest (1.20) at the lower end of that range. Within 1.5 eV of the Fermi level it is lowest (0.056) at +0.10 eV."]}, "run_times": {"this_property": ["Our DFT code, r²SCAN single point with density of states (12 atoms, 6×6×6 k-mesh, 1,210-point k-mesh for the density of states): 47 s on 16 vCPUs (AMD EPYC)."]}}